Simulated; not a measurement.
{"formula": "Cs2PtP2", "space_group": "Cmcm", "property": "band gap", "method": {"name": "HSE06, without phonons or spin–orbit coupling, but for the values that name the coupling", "program": "dft", "known_error": "In our tests on nine compounds of Pd, Pt or Ir without moments, none an oxide, fluoride or chloride, HSE06 missed the measured gap by 0.3 eV on average, either way."}, "notes": ["HSE06's band edges were sought on its k-mesh, at points where the ground state's bands lie at or near their edges, and where its own levels pointed to a narrower gap. So a place that symmetry doesn't fix is usually taken from those bands, and is only rough.", "The change that spin–orbit coupling makes to the gap is from HSE06 made self-consistent with it.", "Coordinates of k are in the reciprocal axes of the conventional cell."], "structure": {"cell": {"a": 6.756, "b": 14.771, "c": 6.249}, "sites": [["Cs", "4c", 0, 0.2119, 0.25], ["Cs", "4c", 0, 0.5839, 0.25], ["Pt", "4a", 0, 0, 0], ["P", "8g", 0.1614, 0.9012, 0.25]], "relaxed_in": "r²SCAN+rVV10", "starting_structure": "a calculated one, made by putting other elements into a structure from the Materials Project or the Crystallography Open Database and relaxing it with the learned potential PET-OMat"}, "values": {"band_gap_eV": 1.5, "gap_type": "indirect", "valence_top_at": "Γ", "conduction_bottom_at": "near k = (0.6, 0, 0.29)", "least_direct_gap_eV": 1.71, "least_direct_gap_at": "near k = (0.58, 0, 0)", "band_gap_with_spin_orbit_eV": 1.46, "least_direct_gap_with_spin_orbit_eV": 1.67}, "ground_state": {"method": "r²SCAN+rVV10", "program": "dft", "energy_above_hull_meV_per_atom": 0, "band_gap_eV": 0.86, "band_gap_with_spin_orbit_eV": 0.83, "magnetic_order": "none"}, "run_times": {"this_property": ["HSE06 single point with band energies, 2 runs (10 atoms): 18 s (3×3×3 k-mesh, bands at 2 k-points) and 30 s (48 k-points, bands at 5 k-points) on 16 vCPUs (Intel Xeon).", "HSE06+SOC single point with band energies (10 atoms, 3×3×3 k-mesh, bands at 2 k-points): 2.2 min on 16 vCPUs (Intel Xeon).", "Together these used 48 vCPU-minutes."]}}